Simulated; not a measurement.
{"formula": "Al9Si2O16(BO3)", "space_group": "Cm", "property": "spin–orbit splittings at the band edges", "method": {"name": "r²SCAN with spin–orbit coupling", "program": "dft", "known_error": "In our tests on 11 semiconductors with no atom heavier than tellurium, r²SCAN's split-off energies were typically 5% under the measured ones (in Carrier and Wei, arXiv:cond-mat/0403409), while its gaps are usually too narrow, and its spin splittings have had only one test against measurement (Sakano et al., arXiv:1205.3005)."}, "notes": ["The bands, and so the gap, were made self-consistent with spin–orbit coupling, with no atom moved.", "Coordinates of k are in the reciprocal axes of the conventional cell.", "The remaining notes are on the crystal's structure and ground state.", "The gap in r²SCAN is typically 20 to 30% too narrow, by our tests."], "structure": {"cell": {"a": 14.981, "b": 5.745, "c": 7.605, "beta": 92.49}, "sites": [["Al", "2a", 0, 0, 0], ["Al", "2a", 0.0448, 0, 0.6464], ["Al", "2a", 0.1971, 0, 0.9845], ["Al", "2a", 0.309, 0, 0.4632], ["Al", "2a", 0.5414, 0, 0.643], ["Al", "4b", 0.1243, 0.2432, 0.3139], ["Al", "4b", 0.3637, 0.2472, 0.7969], ["Si", "2a", 0.4507, 0, 0.1424], ["Si", "2a", 0.6962, 0, 0.9706], ["B", "2a", 0.7701, 0, 0.5111], ["O", "2a", 0.0599, 0, 0.2047], ["O", "2a", 0.0966, 0, 0.8592], ["O", "2a", 0.197, 0, 0.3887], ["O", "2a", 0.2909, 0, 0.8582], ["O", "2a", 0.3799, 0, 0.2914], ["O", "2a", 0.4264, 0, 0.6912], ["O", "2a", 0.5539, 0, 0.2223], ["O", "2a", 0.6158, 0, 0.8258], ["O", "2a", 0.696, 0, 0.4016], ["O", "2a", 0.7934, 0, 0.8804], ["O", "2a", 0.9412, 0, 0.7556], ["O", "4b", 0.0603, 0.2471, 0.5225], ["O", "4b", 0.1942, 0.269, 0.0966], ["O", "4b", 0.308, 0.2905, 0.5681], ["O", "4b", 0.4374, 0.23, 0.0128]], "relaxed_in": "r²SCAN", "starting_structure": "a calculated one from the Materials Project"}, "values": {"r²SCAN_gap_without_the_coupling_eV": 5.67, "r²SCAN_gap_with_the_coupling_eV": 5.67, "valence_top_at": "zone-boundary point k = (0.5, 0.5, 0)", "conduction_bottom_at": "Γ", "valence_spin_splitting_meV": 0, "valence_spin_splitting_coefficient_α_eV_Å": "under 0.05", "conduction_spin_splitting_meV": 0, "conduction_spin_splitting_coefficient_α_eV_Å": "under 0.05"}, "ground_state": {"method": "r²SCAN", "program": "dft", "energy_above_hull_meV_per_atom": 12, "magnetic_order": "none"}, "notes_on_the_results": {"notes": ["Without the coupling, neither edge is a threefold level that lies clear of the other bands, so no split-off energy is given.", "Spins at the valence edge: the band's two branches lie within 1 meV of each other. Near the zone-boundary point k = (0.5, 0.5, 0) they have no splitting that is linear in k, or one with a coefficient under 0.05 eV Å.", "Spins at the conduction edge: the band's two branches lie within 1 meV of each other. Near Γ they have no splitting that is linear in k, or one with a coefficient under 0.05 eV Å."]}, "run_times": {"this_property": ["r²SCAN+SOC single point with band energies (31 atoms, 36 k-points, with a search for the band edges over many further k-points): 85 s on 16 vCPUs (AMD EPYC)."]}}